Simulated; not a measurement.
{"formula": "Ba2Au4AlSn3", "space_group": "P-4m2", "property": "electric field gradients and quadrupole couplings", "method": {"name": "r²SCAN", "program": "dft", "known_error": "These runs use's own PAW data, which differ from the ground state's."}, "notes": ["The gradients are for atoms at rest. Vzz is the tensor's principal value of largest size. A coupling is the size of eQVzz/h, for the isotope's tabulated quadrupole moment Q (Stone, IAEA, INDC(NDS)-0833, 2021). A site's number counts its element's sites in the structure's order.", "Spin–orbit coupling is left out, which can move the gradients at and beside Au and Sn. In our tests it moved some heavy elements' by next to nothing, and Bi's in Bi₂Se₃ by over half."], "caution": "Some of these results are doubtful; see the notes after them.", "structure": {"cell": {"a": 4.77, "c": 11.146}, "sites": [["Ba", "2g", 0, 0.5, 0.246], ["Au", "1a", 0, 0, 0], ["Au", "1b", 0.5, 0.5, 0], ["Au", "2g", 0, 0.5, 0.6195], ["Al", "1c", 0.5, 0.5, 0.5], ["Sn", "1d", 0, 0, 0.5], ["Sn", "2g", 0, 0.5, 0.87]], "relaxed_in": "r²SCAN", "starting_structure": "a calculated one from the Alexandria database"}, "values": {"sites": {"Ba": {"Vzz_1e21_V_per_m2": 2.37, "asymmetry": 0.72, "isotope": "137Ba", "quadrupole_coupling_size_MHz": 13.5, "highest_NQR_line_MHz": 7.33}, "Au1": {"Vzz_1e21_V_per_m2": -5.83, "asymmetry": 0.0, "Vzz_axis": "along c", "isotope": "197Au", "quadrupole_coupling_size_MHz": 77.1, "highest_NQR_line_MHz": 38.5}, "Au2": {"Vzz_1e21_V_per_m2": -5.55, "asymmetry": 0.0, "Vzz_axis": "along c", "isotope": "197Au", "quadrupole_coupling_size_MHz": 73.4, "highest_NQR_line_MHz": 36.7}, "Au3": {"Vzz_1e21_V_per_m2": -3.19, "asymmetry": 0.04, "Vzz_axis": "at right angles to c", "isotope": "197Au", "quadrupole_coupling_size_MHz": 42.3, "highest_NQR_line_MHz": 21.1}, "Al": {"Vzz_1e21_V_per_m2": -1.3, "asymmetry": 0.0, "isotope": "27Al", "quadrupole_coupling_size_MHz": 4.61, "highest_NQR_line_MHz": 1.38}, "Sn1": {"Vzz_1e21_V_per_m2": -9.06, "asymmetry": 0.0}, "Sn2": {"Vzz_1e21_V_per_m2": 4.5, "asymmetry": 0.46}}}, "ground_state": {"method": "r²SCAN", "program": "dft", "energy_above_hull_meV_per_atom": 33, "magnetic_order": "none"}, "notes_on_the_results": {"notes": ["By Löwdin's projections in the DFT code, Au1's d orbitals hold 9.66 electrons, and dxy + dx²−y² − (dxz + dyz)/2 − dz² is +0.02, with z along the axis of Vzz; Au2's d orbitals hold 9.66 electrons, and dxy + dx²−y² − (dxz + dyz)/2 − dz² is +0.01, with z along the axis of Vzz; Au3's d orbitals hold 9.59 electrons, and dxy + dx²−y² − (dxz + dyz)/2 − dz² is +0.01, with z along the axis of Vzz. These counts move charge from anions to cations, so they compare only between sites with like neighbours, and to about 0.03 electron. A positive imbalance makes Vzz more positive, but uneven p orbitals, which aren't counted, often outweigh it.", "The gradient at Au1, Au2 and Au3 is less sure than the known error says. Those of linear gold(I) were 11 to 38% too small, and those of square-planar gold(III) up to 1.9 mm/s off, most of all where the measured one is near zero.", "At Ba, Al, Sn1 and Sn2, a coarser mesh of k-points may change the gradient by up to a quarter, or by 0.04 × 10²¹ V/m² where it is small."]}, "run_times": {"this_property": ["r²SCAN single point with electric field gradients (10 atoms, 1,568 k-points): 3.8 min on 4 vCPUs (Intel Xeon).", "r²SCAN single point with electric field gradients on a coarser k-mesh as a check (10 atoms, 726 k-points): 73 s on 4 vCPUs (Intel Xeon).", "r²SCAN single point (10 atoms, 384 k-points): 52 s on 4 vCPUs (AMD EPYC).", "Together these used 24 vCPU-minutes."]}}